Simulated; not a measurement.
{"formula": "GeSiS3", "space_group": "P2_1/c", "property": "surface energy and band edges", "of": {"face": "(1 1 0)", "termination": "Ge, with 2 S at 0.79 Å beneath it as cut"}, "method": {"name": "r²SCAN+rVV10 on a slab, with HSE06 for the band edges that are marked so", "program": "dft", "known_error": "In our tests on ten faces, ionisation energies were on average 0.4 eV off in HSE06 and 0.8 in r²SCAN, and up to 1.1 and 1.7 too low (MgO), and seven faces' affinities 0.3 and 0.4 eV off on average, and up to 0.9 and 1.2; the surface energy is untested."}, "notes": ["The band edges are the crystal's own, and leave out the face's states in the gap.", "Layers, chains or molecules can stay where the learned potential left them, with forces under the limit, so the outer atoms' moves are unsure.", "The cut breaks 2.4 Ge–S (2.41 Å) bonds per nm², besides 2.4 Ge–S (3.02 Å) contacts, for the two new faces together.", "The slab is bare and stoichiometric. A learned potential (PET-OMat) chose its cut and starting positions, from which r²SCAN+rVV10 relaxed it, with its middle held. A reconstruction may have been missed.", "The remaining notes are on the crystal's structure and ground state.", "The gap in r²SCAN+rVV10 is typically 20 to 30% too narrow, by our tests."], "values": {"surface_energy_J_per_m2": 0.27, "ionisation_energy_eV": 5.75, "electron_affinity_eV": 3.42, "ionisation_energy_hse06_eV": 5.98, "electron_affinity_hse06_eV": 3.08, "gap_at_face_eV": 2.03, "empty_surface_states_below_conduction_bottom_eV": 0.3, "tensile_surface_stress_averaged_over_directions_N_per_m": 0.1, "outer_atoms_move_out_from_slab_middle_A": {"Ge": 0.07}}, "structure": {"cell": {"a": 7.05, "b": 10.491, "c": 6.562, "beta": 107.14}, "sites": [["Ge", "4e", 0.1244, 0.0429, 0.2774], ["Si", "4e", 0.3083, 0.7245, 0.4861], ["S", "4e", 0.0492, 0.664, 0.9], ["S", "4e", 0.2169, 0.5296, 0.4398], ["S", "4e", 0.5084, 0.7355, 0.8039]], "relaxed_in": "r²SCAN+rVV10", "starting_structure": "a calculated one from the Alexandria database", "slab": {"atoms": 60, "thickness_A": 17.0, "surface_cell": {"a": 6.56, "b": 12.64, "gamma": 99.5}}}, "ground_state": {"method": "r²SCAN+rVV10", "program": "dft", "energy_above_hull_meV_per_atom": 26, "magnetic_order": "none"}, "run_times": {"this_property": ["The learned potential PET-OMat, first guess at the structure, which DFT may not use (20 atoms): 10 s on 4 vCPUs (AMD EPYC).", "The learned potential PET-OMat, screening and relaxations of candidate slabs, 3 runs (at most 128 atoms): from 76 s (1 face) to 9.5 min (14 faces) on 16 vCPUs, summing to 12 min.", "r²SCAN+rVV10 relaxation in a fixed cell (40 atoms, 6 k-points, cell with vacuum, 5 steps): 4 s on one H100 GPU.", "r²SCAN+rVV10 single point, 2 runs: 10 s (20 atoms, 32 k-points) and 30 s (40 atoms, 8 k-points, cell with vacuum) on 4 vCPUs.", "r²SCAN+rVV10 relaxation in a fixed cell, 5 runs (cell with vacuum): from 16 s (40 atoms, 9 k-points, 8 steps) to 1.9 min (60 atoms, 6 k-points, 7 steps) on 16 vCPUs, summing to 3.5 min.", "r²SCAN+rVV10 single point, 4 runs: from 24 s (20 atoms, 36 k-points) to 56 s (60 atoms, 8 k-points, cell with vacuum) on 4 vCPUs (Intel Xeon), summing to 2.8 min.", "r²SCAN+rVV10 single point, 6 runs: from 12 s (40 atoms, 12 k-points, cell with vacuum) to 36 s (60 atoms, 8 k-points, cell with vacuum) on 16 vCPUs, summing to 1.9 min.", "r²SCAN+rVV10 single point with band energies, 3 runs (60 atoms, cell with vacuum): from 27 s (12 k-points, bands at 20 k-points) to 68 s (8 k-points, bands at 14 k-points) on 16 vCPUs, summing to 2.1 min.", "r²SCAN+rVV10 single point with band energies, 2 runs (20 atoms, bands at 1 k-point): 15 s (20 k-points) and 21 s (24 k-points) on 4 vCPUs (Intel Xeon).", "HSE06 single point with band energies (20 atoms, 24 k-points, bands at 2 k-points): 39 s on 16 vCPUs (Intel Xeon).", "HSE06 single point, 3 runs (40 atoms, cell with vacuum): from 20 s to 50 s (both of those: 4 k-points) on 16 vCPUs, summing to 90 s.", "Together these used 6.1 vCPU-hours and 4 s of an H100.", "These runs were for 3 cuts of its faces together."]}}